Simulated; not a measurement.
{"formula": "Mg2VO3", "space_group": "P-3m1", "property": "lattice thermal conductivity", "of": {"temperature_K": 300}, "method": {"name": "the phonons' Boltzmann equation with three-phonon, four-phonon and isotope scattering but none by spins, and wave-like tunnelling between branches, on forces from r²SCAN+U", "program": "The DFT code, phono3py 4.13 and FourPhonon 1.3, with our own scripts for the force constants", "known_error": "In our test of r²SCAN near 300 K on 44 crystals that are bonded in three dimensions, it lay typically 13% above single crystals' measured values and 50% above polycrystals', and one in ten was off by a factor of 2. None of those was a metal or a magnet, or held hydrogen."}, "notes": ["The crystal is taken as perfectly ordered, and any mixing of its elements on one kind of site, as in a solid solution, would usually lower the conductivity, and greatly if their masses differ widely.", "The conductivity is a mean over directions, for the perfect lattice as it is at 0 K, whether or not that survives to this temperature.", "The force constants were fitted to the forces in 32 randomly displaced supercells, with Born charges found by perturbation theory with PBEsol+U, on the crystal as relaxed in that, with a U of 2.4 eV on V.", "The strongest bonds set the cubic forces' share, which says little of a loosely held atom.", "The carriers' medians are weighted by the heat that each mode carries, and that of the free path needn't be the product of the other two. These medians follow whichever modes still carry the heat, so more scattering can raise them.", "Branches are counted from the lowest at each wavevector.", "The phonons' mesh has 2,023 wavevectors, and a listed mode's share of the heat is that of all its equivalent wavevectors together. The modes nearest Γ also stand for the longer waves that the mesh misses, so their shares, and those of the lowest frequencies, depend on the mesh.", "Tunnelling between branches is in the conductivity, and is left out of the shares of the heat and of the medians.", "The grains' walls are taken to scatter every phonon. The values by axis within one grain have the bulk crystal's tunnelling.", "An element's sites are numbered in the order in which the structure lists them.", "The heat capacity and the diffusivity too are the vibrations' alone.", "Wavevectors q are in the reciprocal axes of the conventional cell.", "The remaining notes are on the crystal's structure and ground state.", "In our tests on oxides, the gap in r²SCAN with a U missed measured ones by 0.5 eV on average, and was about as often too wide as too narrow.", "r²SCAN+U can choose the wrong magnetic order, or give one to a crystal that really has none."], "caution": "The crystal's structure or ground state is in some doubt; see the notes after the results.", "structure": {"cell": {"a": 2.983, "c": 7.427}, "sites": [["Mg", "2d", "1/3", "2/3", 0.3367], ["V", "1a", 0, 0, 0], ["O", "1b", 0, 0, 0.5], ["O", "2d", "1/3", "2/3", 0.8229]], "relaxed_in": "r²SCAN+U (U = 1 eV on V)", "starting_structure": "a calculated one from the Open Quantum Materials Database"}, "values": {"conductivity_W_per_m_K": 31, "conductivity_by_axis_W_per_m_K": {"a": 34, "b": 34, "c": 25}, "isotopically_pure_conductivity_W_per_m_K": 33, "conductivity_in_100_nm_grains_W_per_m_K": 20, "conductivity_by_axis_within_one_100_nm_grain_W_per_m_K": {"a": 24, "b": 24, "c": 13}, "frequency_below_which_heat_is_carried_in_100_nm_grains_cm-1": {"50%": 222, "90%": 369}, "percent_of_heat_by_the_lowest_three_branches_in_100_nm_grains": 57, "lattice_thermal_diffusivity_mm2_per_s": 9.5, "isochoric_heat_capacity_MJ_per_m3_K": 3.26, "heat_carriers": {"median_free_path_nm": 27, "median_speed_km_per_s": 4.3, "median_lifetime_ps": 7.5, "percent_of_heat_capacity_that_carries_half_the_heat": 3.7}, "frequency_below_which_heat_is_carried_cm-1": {"50%": 179, "90%": 344}, "percent_of_heat_by_frequency_cm-1": {"0 to 50": 3, "50 to 100": 26, "100 to 150": 14, "150 to 200": 13, "200 to 250": 18, "250 to 300": 9, "300 to 350": 9, "350 to 400": 4, "400 to 450": 2, "over 450": 3}, "percent_of_heat_by_branch": {"1": 29, "2": 20, "3": 20, "4": 5, "5": 6, "6": 4, "7 to 18": 17}, "modes_that_carry_the_most_heat": [{"branch": 1, "at": "q = (1/17, 0, 1/7)", "equivalent_wavevectors": 6, "frequency_cm-1": 53, "speed_km_per_s": 5.2, "lifetime_ps": 150, "percent_of_heat": 4.6}, {"branch": 2, "at": "q = (1/17, 0, 1/7)", "equivalent_wavevectors": 6, "frequency_cm-1": 57, "speed_km_per_s": 5.5, "lifetime_ps": 98, "percent_of_heat": 3.2}, {"branch": 3, "at": "q = (1/17, 0, 0)", "equivalent_wavevectors": 6, "frequency_cm-1": 63, "speed_km_per_s": 8.1, "lifetime_ps": 30, "percent_of_heat": 2.6}, {"branch": 3, "at": "q = (0, 0, 1/7)", "equivalent_wavevectors": 2, "frequency_cm-1": 61, "speed_km_per_s": 9.4, "lifetime_ps": 76, "percent_of_heat": 2.6}, {"branch": 3, "at": "q = (0, 1/17, 1/7)", "equivalent_wavevectors": 6, "frequency_cm-1": 87, "speed_km_per_s": 8.6, "lifetime_ps": 22, "percent_of_heat": 1.8}, {"branch": 2, "at": "q = (1/17, 0, 0)", "equivalent_wavevectors": 6, "frequency_cm-1": 42, "speed_km_per_s": 5.4, "lifetime_ps": 37, "percent_of_heat": 1.5}, {"branch": 1, "at": "q = (0, 1/17, 1/7)", "equivalent_wavevectors": 6, "frequency_cm-1": 53, "speed_km_per_s": 5.3, "lifetime_ps": 47, "percent_of_heat": 1.4}, {"branch": 1, "at": "q = (1/17, 1/17, 2/7)", "equivalent_wavevectors": 12, "frequency_cm-1": 97, "speed_km_per_s": 4.9, "lifetime_ps": 35, "percent_of_heat": 1.4}], "heat_capacity_weighted_anharmonic_linewidth_percent_of_frequency": 0.58, "cubic_forces_at_classical_thermal_displacements_percent_of_harmonic": 14, "four_phonon_percent_of_heat_carrying_phonons_scattering": 7, "tunnelling_percent_of_conductivity": 1}, "ground_state": {"method": "r²SCAN+U", "program": "dft", "energy_above_hull_meV_per_atom": 0, "magnetic_order": "antiferromagnetic"}, "notes_on_the_results": {"notes": ["The forces are those of the antiferromagnetic state that was calculated, at 0 K. Its spins then have less symmetry than the crystal, so the fit averages the force constants over their domains, and misses the harmonic forces by 5.4%. Heat that the spins carry is left out, and so is their scattering of phonons. That scattering would lower the lattice's part, above all where the spins are disordered. In our test at 300 K, MnF₂, MnO and MnTe, and NiO and Fe₂O₃ with a U, came out at 0.7 to 1.4 times their measured conductivities, but Cr₂O₃ at 3.4 times.", "The conductivity would be 10% higher without four-phonon scattering, and 2% lower in the relaxation-time approximation.", "Our own correction for the longest sound waves, which phono3py's mesh samples poorly, gives 8% of the conductivity.", "By the fitted force constants, the lowest optical mode at Γ is 213 cm⁻¹, moving the atoms mostly perpendicular to c, with 46% of its kinetic energy on V, 35% on Mg and 19% on O (17% on O1); and the lowest mode of the waves that double the cell, at A, is 113 cm⁻¹, moving the atoms mostly perpendicular to c, with 59% of its kinetic energy on V, 25% on O (25% on O2) and 16% on Mg.", "A separate calculation of its harmonic spectrum, by frozen waves, found no imaginary mode at its own wavevectors.", "The remaining notes are on the crystal's structure and ground state.", "The lowest calculated mixture of competing phases rests on the fitted energy of V, with which that metal's compounds are usually off by 0.1 eV for each of its atoms, and seldom by over 0.3. Alloys and other metal-rich compounds of V are left out in r²SCAN+U, and one of them might lower the mixture.", "A non-collinear magnetic order, of which none was calculated, is likely to be lower.", "In its magnetic order, a distortion strains the crystal by up to 0.3% and shifts atoms by up to 0.05 Å, which is averaged out in the structure that is given."]}, "run_times": {"this_property": ["Drawing of randomly displaced supercells: 1 s on 4 vCPUs (AMD EPYC).", "r²SCAN+U single point, 36 runs (spin-polarised): from 15 s (72 atoms, 4 k-points) to 68 s (120 atoms, 2×2×2 k-mesh) on 16 vCPUs (AMD EPYC), summing to 19 min.", "PBEsol+U single point (24 atoms, 48 k-points, spin-polarised): 17 s on 4 vCPUs (AMD EPYC).", "PBEsol+U single point (24 atoms, 160 k-points, spin-polarised): 11 s on 16 vCPUs (AMD EPYC).", "PBEsol+U relaxation (24 atoms, 48 k-points, spin-polarised, 6 steps): 9 s on 16 vCPUs (AMD EPYC).", "PBEsol+U single point with band energies, 3 runs (24 atoms, 160 k-points, spin-polarised): from 19 s (bands at 26 k-points) to 27 s (bands at 20 k-points) on 16 vCPUs, summing to 71 s.", "PBEsol+U DFPT permittivity and Born charges with their ground state (24 atoms, 75 k-points, 144-point k-mesh for the field's response in a reduced basis, spin-polarised): 5.5 min on 16 vCPUs (AMD EPYC).", "phono3py and FourPhonon, phonon Boltzmann transport with three-phonon scattering and randomly sampled four-phonon processes, after a fit of force constants to given forces (6 atoms, 2,023 three-phonon q-points): 2.9 min on 16 vCPUs (AMD EPYC).", "Together these used 7.8 vCPU-hours."]}}